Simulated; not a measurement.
{"formula": "ZrVSn", "space_group": "I4/mmm", "property": "magnetocrystalline anisotropy and orbital moments", "method": {"name": "r²SCAN with spin–orbit coupling, in the projected form, by second variation, summed by tetrahedra, without the spins' canting", "program": "dft", "known_error": "On 20 ferromagnetic metals in our tests, given their measured structures and orders, it had the measured easy direction for 16 and the anisotropy constant within a factor of two for 10, but another order can reverse its sign. r²SCAN has no unique form for spins that can tilt. On 60 random magnets with small cells, in the DFT code but with smearing, older PAW data and coarser k-meshes, the spin–orbit part in its multicollinear form, which we trust less, differed from the projected form's by a median of 21%, and had the other sign for 6."}, "notes": ["In the calculated order, spins are opposed in all of the V–V pairs at 2.83 Å and in none at 4.00 Å. The real crystal's pattern can be another.", "The anisotropy is for 0 K, and includes the dipolar energy. We haven't tested the orbital moments against measurements.", "The remaining notes are on the crystal's structure and ground state.", "r²SCAN's large moments on V made several metals' volumes over 5% too large in our tests."], "caution": "The crystal's structure or ground state is in some doubt; see the notes after the results.", "values": {"anisotropy_constant_MJ_per_m3": 0.094, "anisotropy_energy_meV_per_magnetic_atom": 0.036, "easy_axis": "c", "direction_is_clear_of_the_k_point_error": true, "orbital_moments_μB": {"spins along c": {"V": -0.032}, "spins along a": {"V": -0.033}}}, "structure": {"cell": {"a": 3.996, "c": 15.203}, "sites": [["Zr", "4e", 0, 0, 0.1749], ["V", "4c", 0, 0.5, 0], ["Sn", "4e", 0, 0, 0.3699]], "relaxed_in": "r²SCAN", "starting_structure": "a calculated one from the Alexandria database"}, "ground_state": {"method": "r²SCAN", "program": "dft", "energy_above_hull_meV_per_atom": 53, "magnetic_order": "antiferromagnetic"}, "notes_on_the_results": {"notes": ["Spin–orbit coupling is added to the collinear state by second variation. In r²SCAN the spin moments within atomic spheres are V ±1.89 μB.", "The easy axis is c. Spins at right angles to it, along a, cost 0.0356 meV per magnetic atom more, so K = 0.094 MJ/m³, to within about 0.009 from the k-points and how they are summed.", "In meV per magnetic atom, the energy along a less that along c is made of +0.0158 from spin–orbit coupling in second variation with smearing, +0.0003 from removing the smearing and +0.0196 from the dipolar fields between the atoms (without a sample's shape). Half the change in each element's spin–orbit energy is Zr −0.0117, V +0.0278, Sn +0.0012. That splits what two elements cause together equally between them, and would add up to the first part if second order were exact.", "Orbital moments are means over a site's atoms, projected on orthogonalised (Löwdin) atomic orbitals, in second variation, and positive where parallel to the atom's spin.", "The dipolar part is summed over the spin density of the run without spin–orbit coupling. It leaves out each atom's field on itself, taking an atom to be all the points that lie nearest to it. With touching spheres as the atoms, it would be +0.0213 meV per magnetic atom, in place of +0.0196.", "In its projected form, r²SCAN sees the spin density only along the direction that is being tested, so a tilt of the spins away from that direction has no exchange field. Symmetry lets the spins cant when they lie along some of these directions. The projected form leaves out the energy of that canting, which can exceed the whole anisotropy, and reverse its sign.", "The finest k-mesh has 4,096 points. The directions' energies are summed on it by tetrahedra, which have no smearing but converge more slowly with the k-mesh. The density, the spin and orbital moments and the elements' shares have a Gaussian smearing of 0.1 eV. The PAW data and the cutoff, of 429 eV, are the defaults of the DFT code.", "The remaining notes are on the crystal's structure and ground state.", "Only some starts reach its moments, and DFT often gives such a metal moments that the real one lacks, so this one's may not be real."]}, "run_times": {"this_property": ["r²SCAN single point (6 atoms, 512 k-points, spin-polarised): 13 s on 4 vCPUs (Intel Xeon).", "NumPy and SciPy, dipolar sum over the spin density: 2 s on 4 vCPUs (Intel Xeon).", "r²SCAN single point with force-theorem magnetic anisotropy, continued from the converged state, 2 runs (6 atoms, 512 k-points, spin-polarised): 69 s and 2.7 min (4,096-point k-mesh for the non-self-consistent bands) on 4 vCPUs (Intel Xeon).", "Together these used 16 vCPU-minutes."]}}